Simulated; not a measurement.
{"formula": "Cu2FeAsO6", "space_group": "P1", "property": "relaxed structure and formation energy", "method": {"name": "r²SCAN+U (U = 3 eV on Cu and 2.5 eV on Fe)", "program": "dft", "known_error": "On oxides, oxysalts and halides of mono- and divalent Cu in our tests, each left out of the fit of its elements' energies, it missed measured formation enthalpies by 0.02 eV per atom on average. Its competing phases and elements may have used any of our builds. Put on one zero, their energies agreed within 0.13 meV per atom in nine of ten, but about one magnetic run in fifty ended in another state."}, "notes": ["A learned potential took the relaxation's first steps, and DFT finished it. No distortion of lower symmetry was looked for, except any that an order of spins or orbitals brings, so the crystal may be unstable against one.", "The hull is built from a list of measured and predicted phases of these elements, in the same method. Most of those were relaxed by a learned potential and then loosely by DFT, which in a few left the potential's cell as it was.", "The energies of the metals with a U, and of O₂, F₂ and Cl₂, each have a shift that is fitted to measured formation enthalpies.", "A label such as Cu1 counts that element's sites, in the structure's order.", "The formation energy is relative to Cu's fitted energy, Fe's fitted energy, black As (not its usual form) and O₂'s fitted energy.", "Our list of phases has no other structure of this formula, so none was compared.", "Its gap is called direct or indirect in the zone of the magnetic cell, which is twice as large as the crystal's primitive cell and folds its bands.", "In our tests on ten oxides and oxychlorides of divalent Cu, the gap in r²SCAN with a U missed measured ones by 0.4 eV on average, and was from 1.0 too narrow to 0.4 too wide.", "r²SCAN+U can choose the wrong magnetic order, or give one to a crystal that really has none.", "Where Cu is beyond divalent, the gap and the moments can be false: r²SCAN with a U gave both to LaCuO₃, whose films are paramagnetic metals (Wang et al., arXiv:2504.07369, 2025).", "With a U, an order of the d orbitals can distort a crystal far more than it really does."], "caution": "Some of these results are doubtful; see the notes after them.", "structure": {"cell": {"a": 4.965, "b": 5.066, "c": 5.272, "alpha": 63.8, "beta": 62.14, "gamma": 60.75}, "sites": [["Cu", "1a", 0, 0, 0], ["Cu", "1a", 0.4887, 0.5007, 0.5212], ["Fe", "1a", 0.2089, 0.2153, 0.3726], ["As", "1a", 0.6966, 0.7047, 0.8996], ["O", "1a", 0.0554, 0.8105, 0.6878], ["O", "1a", 0.3335, 0.587, 0.1927], ["O", "1a", 0.4192, 0.0472, 0.715], ["O", "1a", 0.5971, 0.9346, 0.1558], ["O", "1a", 0.7927, 0.4565, 0.6856], ["O", "1a", 0.9066, 0.3465, 0.1673]], "relaxed_in": "r²SCAN+U (U = 3 eV on Cu and 2.5 eV on Fe)", "before_relaxation": {"source": "a calculated one from the Alexandria database", "space_group": "R3", "cell": {"a": 5.078, "c": 13.654}, "sites": [["Cu", "3a", 0, 0, 0], ["Cu", "3a", 0, 0, 0.4881], ["Fe", "3a", 0, 0, 0.2047], ["As", "3a", 0, 0, 0.6954], ["O", "9b", 0.0021, 0.3746, 0.4318], ["O", "9b", 0.0482, 0.6797, 0.273]]}}, "values": {"formation_energy_eV_per_atom": -1.171, "energy_above_hull_meV_per_atom": 101, "band_gap_eV": 1.53, "gap_is_direct": false, "least_direct_gap_eV": 1.55, "density_g_per_cm3": 5.98, "volume_Å3_per_atom": 9.83, "magnetic_order": "antiferromagnetic", "kind_of_order_is_decided_in_this_method": true, "net_moment_μB_per_formula_unit": 0.0, "dimensions_of_bonding": 3, "is_polar": true, "nearest_neighbours_Å": {"As–O": 1.8, "Cu–O": 1.91, "Fe–O": 1.93}, "neighbours": {"Cu1": "6 O at 1.91 to 2.24 Å [CuO₆ octahedron, uneven bonds, angles 75 to 108°]", "Cu2": "6 O at 1.95 to 2.30 Å [CuO₆ octahedron, uneven bonds, angles 72 to 108°]", "Fe": "6 O at 1.93 to 2.21 Å [FeO₆ octahedron, uneven bonds, angles 76 to 102°]", "As": "6 O at 1.80 to 1.91 Å [AsO₆ octahedron, angles 80 to 98°]", "O1 and O3": "1 As at 1.80 to 1.81 Å, 2 Cu at 1.97 to 2.19 Å and 1 Fe at 2.15 to 2.21 Å", "O2 and O6": "1 As at 1.90 to 1.91 Å, 1 Fe at 1.94 to 1.96 Å and 2 Cu at 2.01 to 2.12 Å", "O4 and O5": "1 As at 1.80 to 1.90 Å, 2 Cu (1 at 1.91 to 1.95 and 1 at 2.24 to 2.30 Å) and 1 Fe at 1.93 to 2.15 Å"}, "shortest_distances_of_other_pairs_Å": {"Cu–Fe": 2.81, "Cu–Cu": 3.55}, "lowest_mixture_of_other_formulas": [{"formula": "Cu3(AsO4)2", "space_group": "P2_1/c", "share_of_atoms": 0.65, "formation_energy_eV_per_atom": -1.177, "structure_is_from": "the Materials Project"}, {"formula": "Fe2O3", "space_group": "R-3c", "share_of_atoms": 0.25, "formation_energy_eV_per_atom": -1.703, "structure_is_from": "the Materials Project"}, {"formula": "CuO", "space_group": "C2/c", "share_of_atoms": 0.1, "formation_energy_eV_per_atom": -0.813, "structure_is_from": "the Materials Project"}], "energy_above_that_mixture_meV_per_atom": 101}, "notes_on_the_results": {"notes": ["The crystal's relaxation began in space group R3 with 10 atoms in the primitive cell, and didn't keep that symmetry.", "Through its 6 O, Cu1 shares a face with 1 Fe, edges with 3 As, and corners with 6 Cu (Cu–O–Cu 119 to 130°) and 3 Fe. Through its 6 O, Cu2 shares a face with 1 As, edges with 3 Fe, and corners with 6 Cu (Cu–O–Cu 119 to 130°) and 3 As. Through its 6 O, Fe shares a face with 1 Cu, edges with 3 Cu, and corners with 3 Cu and 6 As. Through its 6 O, As shares a face with 1 Cu, edges with 3 Cu, and corners with 3 Cu and 6 Fe.", "Occupations of the d shells' natural orbitals, out of 1 for each spin, with U = 3 eV on Cu and 2.5 eV on Fe: Cu1, majority 1.00 × 2, 0.99 × 3 and minority 1.00 × 3, 0.99, 0.32; Cu2, majority 1.00 × 2, 0.99 × 3 and minority 1.00 × 2, 0.99 × 2, 0.33; Fe, majority 1.00 × 3, 0.99 × 2 and minority 0.25, 0.24, 0.12, 0.10, 0.09.", "The electrons with a U may settle in several states, and this is the lowest that a search found in this cell. The orbitals with a U have less symmetry than the starting structure, and the atoms were free to follow."]}, "run_times": {"relaxation_and_ground_state": ["The learned potential PET-OMat, first guess at the structure, which DFT may not use (10 atoms): 11 s on 4 vCPUs (AMD EPYC).", "r²SCAN+U single point (10 atoms, 98 k-points, spin-polarised): 22 s on 4 vCPUs (AMD EPYC).", "r²SCAN+U search for the lowest filling of the orbitals, 3 runs (spin-polarised, light settings): from 36 s (20 atoms, 18 k-points) to 2.3 min (10 atoms, 3×3×3 k-mesh) on 4 vCPUs (AMD EPYC), summing to 3.6 min.", "r²SCAN+U single point, 21 runs: from 10 s (10 atoms, 90 k-points, light settings) to 36 s (10 atoms, 5×5×5 k-mesh, spin-polarised) on 4 vCPUs (AMD EPYC), summing to 9.2 min.", "r²SCAN+U single point, 23 runs (spin-polarised): from 10 s (20 atoms, 54 k-points, light settings) to 61 s (20 atoms, 200 k-points) on 16 vCPUs (AMD EPYC), summing to 8.0 min.", "r²SCAN+U relaxation, 3 runs (spin-polarised): from 37 s (10 atoms, 5×5×5 k-mesh, 13 steps) to 87 s (10 atoms, 6×6×6 k-mesh, 19 steps) on 16 vCPUs (AMD EPYC), summing to 2.8 min.", "r²SCAN+U single point with band energies, 3 runs (20 atoms, 200 k-points, spin-polarised): from 54 s (bands at 53 k-points) to 75 s (bands at 190 k-points) on 16 vCPUs (AMD EPYC), summing to 3.1 min.", "Together these used 4.6 vCPU-hours."]}}